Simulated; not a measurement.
{"formula": "SrSiTeO6", "space_group": "P312", "property": "surface energy and band edges", "of": {"face": "(1 1 -2 2)", "termination": "O, with O at 0.65 Å beneath it as cut"}, "method": {"name": "r²SCAN on a slab, with HSE06 for the band edges that are marked so", "program": "dft", "known_error": "In our tests on ten faces, ionisation energies were on average 0.4 eV off in HSE06 and 0.8 in r²SCAN, and up to 1.1 and 1.7 too low (MgO), and seven faces' affinities 0.3 and 0.4 eV off on average, and up to 0.9 and 1.2; the surface energy is untested."}, "notes": ["The band edges are the crystal's own, and leave out the face's states in the gap.", "The cut isn't flat, but goes round some atoms.", "The cut breaks 6.3 Sr–O (2.53 Å), 3.2 Si–O (1.80 Å) and 3.2 Te–O (1.93 Å) bonds per nm², for the two new faces together.", "The slab is bare and stoichiometric. A learned potential (PET-OMat) chose its cut and starting positions, from which r²SCAN relaxed it, with its middle held. A reconstruction may have been missed.", "The values leave out spin–orbit coupling.", "The remaining notes are on the crystal's structure and ground state.", "The gap in r²SCAN is typically 20 to 30% too narrow, by our tests."], "caution": "Some of these results are doubtful; see the notes after them.", "structure": {"cell": {"a": 4.952, "c": 5.44}, "sites": [["Sr", "1a", 0, 0, 0], ["Si", "1d", "1/3", "2/3", 0.5], ["Te", "1f", "2/3", "1/3", 0.5], ["O", "6l", 0.0187, 0.3912, 0.6915]], "relaxed_in": "r²SCAN", "starting_structure": "a calculated one, made by putting other elements into a structure from the Materials Project or the Crystallography Open Database and relaxing it with the learned potential PET-OMat", "slab": {"atoms": 81, "thickness_A": 16.5, "surface_cell": {"a": 7.36, "b": 8.58, "gamma": 90.0}}}, "values": {"surface_energy_J_per_m2": 1.05, "ionisation_energy_eV": 7.59, "electron_affinity_eV": 3.32, "ionisation_energy_hse06_eV": 8.39, "electron_affinity_hse06_eV": 2.97, "gap_at_face_eV": 2.45, "filled_surface_states_above_valence_top_eV": 0.97, "empty_surface_states_below_conduction_bottom_eV": 0.85, "tensile_surface_stress_averaged_over_directions_N_per_m": 1.1, "outer_atoms_move_out_from_slab_middle_A": {"O": -0.2}}, "ground_state": {"method": "r²SCAN", "program": "dft", "energy_above_hull_meV_per_atom": 9, "magnetic_order": "none"}, "notes_on_the_results": {"notes": ["The face's states suggest that broken Si–O bonds are left dangling, and a face that rebonds can have a far lower energy and other band edges."]}, "run_times": {"this_property": ["The learned potential PET-OMat, first guess at the structure, which DFT may not use (9 atoms): 9 s on 4 vCPUs (Intel Xeon).", "The learned potential PET-OMat, screening and relaxations of candidate slabs, 5 runs (at most 128 atoms): from 87 s (1 face) to 11 min (13 faces) on 16 vCPUs, summing to 20 min.", "r²SCAN single point, 11 runs: from 13 s (54 atoms, 6 k-points, cell with vacuum) to 2.6 min (90 atoms, 60 k-points, cell with vacuum) on 16 vCPUs (AMD EPYC), summing to 9.7 min.", "r²SCAN single point, 4 runs: from 13 s (9 atoms, 120 k-points) to 38 s (54 atoms, 4 k-points, cell with vacuum) on 4 vCPUs (AMD EPYC), summing to 1.7 min.", "r²SCAN single point, 5 runs: from 9 s (9 atoms, 126 k-points) to 2.4 min (9 atoms, 1,760 k-points) on 4 vCPUs, summing to 4.6 min.", "r²SCAN relaxation in a fixed cell, 5 runs (cell with vacuum): from 31 s (72 atoms, 6 k-points, 6 steps) to 1.8 min (81 atoms, 6 k-points, 8 steps) on 16 vCPUs, summing to 4.1 min.", "r²SCAN single point with band energies, 3 runs (cell with vacuum): from 74 s (72 atoms, 15 k-points, bands at 22 k-points) to 79 s (81 atoms, 9 k-points, bands at 16 k-points) on 16 vCPUs (AMD EPYC), summing to 3.8 min.", "r²SCAN single point with band energies, 2 runs (9 atoms, bands at 1 k-point): 5 s (4×4×4 k-mesh) and 7 s (81 k-points) on 4 vCPUs (AMD EPYC).", "HSE06 single point with band energies (9 atoms, 4×4×4 k-mesh, bands at 3 k-points): 11 s on 16 vCPUs (AMD EPYC).", "HSE06 single point, 3 runs (cell with vacuum): from 65 s (54 atoms, 4 k-points) to 94 s (54 atoms, 6 k-points) on 16 vCPUs, summing to 3.8 min.", "r²SCAN relaxation in a fixed cell (45 atoms, 6 k-points, cell with vacuum, 7 steps): 2.0 min on 4 vCPUs (Intel Xeon).", "Together these used 12 vCPU-hours.", "These runs were for 5 cuts of its faces together."]}}